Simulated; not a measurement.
{"formula": "Sr2Pd2Sn", "space_group": "Fdd2", "property": "band gap", "method": {"name": "HSE06, without phonons or spin–orbit coupling, but for the values that name the coupling", "program": "dft", "known_error": "In our tests HSE06 closed several narrow gaps, of up to 0.3 eV, and an optical one of 0.75 eV. A zero can also be false where the real crystal has a lower symmetry."}, "caution": "The crystal's structure or ground state is in some doubt; see the notes after the results.", "structure": {"cell": {"a": 10.605, "b": 16.4, "c": 5.961}, "sites": [["Sr", "16b", 0.082, 0.2018, 0], ["Pd", "16b", 0.0858, 0.1254, 0.5037], ["Sn", "8a", 0, 0, 0.2532]], "relaxed_in": "r²SCAN", "starting_structure": "a calculated one, made by putting other elements into a structure from the Materials Project or the Crystallography Open Database and relaxing it with the learned potential PET-OMat"}, "values": {"band_gap_eV": 0.0, "band_gap_with_spin_orbit_eV": 0.0}, "ground_state": {"method": "r²SCAN", "program": "dft", "energy_above_hull_meV_per_atom": 0, "band_gap_eV": 0.0, "band_gap_with_spin_orbit_eV": 0.0, "magnetic_order": "none"}, "notes_on_the_results": {"notes": ["The valence and conduction bands overlap, by at least 0.20 eV.", "When HSE06 is made self-consistent with spin–orbit coupling, any gap is still under 0.05 eV.", "The remaining notes are on the crystal's structure and ground state.", "Learned potentials relaxed some other structures of this formula and put them higher, and DFT didn't calculate them, so one may still be lower."]}, "run_times": {"this_property": ["HSE06 single point with band energies (10 atoms, 75 k-points, bands at 13 k-points): 4.8 min on 16 vCPUs (AMD EPYC).", "HSE06+SOC single point with band energies (10 atoms, 75 k-points, bands at 3 k-points): 3.9 min on 32 vCPUs (AMD EPYC).", "Together these used 3.3 vCPU-hours."]}}